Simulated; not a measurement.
{"formula": "K2Ca2AsP", "space_group": "P4mm", "property": "spin–orbit splittings at the band edges", "method": {"name": "r²SCAN with spin–orbit coupling", "program": "dft", "known_error": "In our tests on 11 semiconductors with no atom heavier than tellurium, r²SCAN's split-off energies were typically 5% under the measured ones (in Carrier and Wei, arXiv:cond-mat/0403409), while its gaps are usually too narrow, and its spin splittings have had only one test against measurement (Sakano et al., arXiv:1205.3005)."}, "notes": ["The bands, and so the gap, were made self-consistent with spin–orbit coupling, with no atom moved.", "The remaining notes are on the crystal's structure and ground state.", "The gap in r²SCAN+rVV10 is typically 20 to 30% too narrow, by our tests."], "structure": {"cell": {"a": 5.028, "c": 7.541}, "sites": [["K", "1a", 0, 0, 0], ["K", "1b", 0.5, 0.5, 0.2468], ["Ca", "2c", 0.5, 0, 0.6295], ["As", "1a", 0, 0, 0.4303], ["P", "1b", 0.5, 0.5, 0.8143]], "relaxed_in": "r²SCAN+rVV10", "starting_structure": "a calculated one from the Open Quantum Materials Database"}, "values": {"r²SCAN_gap_without_the_coupling_eV": 2.11, "r²SCAN_gap_with_the_coupling_eV": 2.1, "valence_top_at": "M", "conduction_bottom_at": "Γ", "valence_spin_splitting_meV": 0, "valence_spin_splitting_coefficient_α_eV_Å": 0.07, "conduction_spin_splitting_meV": 0, "conduction_spin_splitting_coefficient_α_eV_Å": "under 0.05"}, "ground_state": {"method": "r²SCAN+rVV10", "program": "dft", "energy_above_hull_meV_per_atom": 1, "magnetic_order": "none"}, "notes_on_the_results": {"notes": ["Without the coupling, neither edge is a threefold level that lies clear of the other bands, so no split-off energy is given.", "Spins at the valence edge: the band's two branches lie within 1 meV of each other. Near M they part by 2αk, with a linear coefficient α of 0.07 eV Å across [0 0 1] and next to nothing along it. The spins circle round the point at right angles to k, in Rashba's pattern. Their component along any one axis makes up at most 50% of their squared length, with each direction of k weighted by its splitting squared. Rashba's pattern makes up 100% of the spins' squared length, with the same weights.", "Spins at the conduction edge: the band's two branches lie within 1 meV of each other. Near Γ they have no splitting that is linear in k, or one with a coefficient under 0.05 eV Å. The fit gives about 0.008, which is too small to be resolved here."]}, "run_times": {"this_property": ["r²SCAN single point, 2 runs (6 atoms): 9 s (75 k-points) and 12 s (192 k-points) on 4 vCPUs (Intel Xeon).", "r²SCAN single point with band energies, 2 runs (6 atoms, 75 k-points): 5 s (bands at 6 k-points) and 9 s (bands at 39 k-points) on 4 vCPUs (Intel Xeon).", "r²SCAN+SOC single point with band energies (6 atoms, 75 k-points, with a search for the band edges over many further k-points): 21 s on 16 vCPUs (Intel Xeon).", "Together these used 7.9 vCPU-minutes."]}}